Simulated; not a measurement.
{"formula": "Mn2VAl", "space_group": "Fm-3m", "property": "relaxed structure and ground state", "method": {"name": "PBE+D3", "program": "dft", "in_general": "The crystal is relaxed with density functional theory in a plane-wave PAW code, using PBE+D3, with spin. That is PBE, a GGA functional, with the D3(BJ) correction for dispersion forces. DFT starts from a learned potential's guess (PET-MAD or PET-OMat) where that lies near the starting structure, and from the starting structure too where the guess goes far. A few collinear magnetic orders are tried wherever a moment survives, and the relaxation keeps the starting symmetry unless such an order lowers it. All this is at 0 K, for perfectly ordered crystals, without zero-point energy, spin–orbit coupling or a Hubbard U."}, "values": {"volume_Å3_per_atom": 11.88, "density_g_per_cm3": 6.56, "formation_energy_eV_per_atom": -0.342, "band_gap_eV": 0.0, "magnetic_order": "ferrimagnetic", "net_spin_moment_μB_per_formula_unit": 1.99, "largest_atomic_spin_moment_μB": 1.33}, "structure": {"cell": {"a": 5.749}, "sites": [["Mn", "8c", 0.25, 0.25, 0.25], ["V", "4a", 0, 0, 0], ["Al", "4b", 0.5, 0.5, 0.5]], "relaxed_in": "PBE+D3", "starting_structure": "a calculated one from the Materials Project", "before_relaxation": {"space_group": "Fm-3m", "cell": {"a": 6.061}, "sites": [["Mn", "8c", 0.25, 0.25, 0.25], ["V", "4a", 0, 0, 0], ["Al", "4b", 0.5, 0.5, 0.5]]}}, "notes_on_the_results": {"notes": ["Relaxed Mn₂VAl: space group Fm-3m, 4 atoms in the primitive cell, 11.88 Å³ per atom, 6.56 g/cm³", "Neighbours: Mn has 4 V at 2.49 Å, 4 Al at 2.49 Å and 6 Mn at 2.87 Å. V has 8 Mn at 2.49 Å and 6 Al at 2.87 Å. Al has 8 Mn at 2.49 Å and 6 V at 2.87 Å.", "Formation energy: −0.342 eV per atom, from antiferromagnetic γ-Mn (space group I4/mmm, not its usual form), bcc V (space group Im-3m) and fcc Al (space group Fm-3m).", "Magnetism: ferrimagnetic, with a net moment of 1.99 μB per formula unit (μ₀M = 0.488 T). Spins are opposed in all of the Mn–V pairs at 2.49 Å and in none of the Mn–Mn pairs at 2.87 Å. The moments within atomic spheres, whose radii are about 0.4 of each atom's shortest bond and so grow with it, are Mn 1.33, V −0.67 μB.", "This is the lowest state found from 14 collinear starts. On the structure relaxed from parallel spins, rougher runs with fewer k-points give the states these energies in meV per Mn or V atom, by the share of pairs that are opposed: this order (all of Mn–V at 2.49 Å and none of Mn–Mn at 2.87 Å), 0; 3/4 of Mn–V at 2.49 Å and half of Mn–Mn at 2.87 Å (1.0 μB on Mn and 0.2 μB on V), +47; 2/3 of Mn–Mn at 2.87 Å (0.9 μB on Mn and no moment on V), +57. Some spins of a parallel start turned over by themselves, so there is no relaxed parallel state to compare with. The list leaves out further states, from +71 up.", "Band gap (PBE+D3): none, so it is a metal. The density of states at the Fermi level, averaged over about 0.1 eV, is 0.71 per eV per atom. Its spin polarisation is 95%, in favour of the minority spin. It isn't a half-metal: the majority spin has a gap of 0.41 eV, but the Fermi level lies 0.08 eV below it."]}, "run_times": {"this_calculation": ["PBE+D3 single point, 7 runs (spin-polarised): from 3 s (4 atoms, 6×6×6 k-mesh) to 12 s (8 atoms, 432 k-points, light settings) on 4 vCPUs, summing to 48 s.", "PBE+D3 single point (8 atoms, 432 k-points, spin-polarised, light settings): 13 s on 16 vCPUs (AMD EPYC).", "PBE+D3 relaxation, 3 runs (spin-polarised): from 6 s (4 atoms, 9×9×9 k-mesh, 5 steps) to 14 s (8 atoms, 392 k-points, 6 steps) on 4 vCPUs, summing to 28 s.", "PBE+D3 single point, 12 runs: from 3 s (4 atoms, 9×9×9 k-mesh, spin-polarised, light settings) to 19 s (8 atoms, 864 k-points, spin-polarised) on 4 vCPUs, summing to 88 s.", "PBE+D3 single point with band energies, 2 runs (4 atoms, 16×16×16 k-mesh, spin-polarised): 8 s (bands at 5 k-points) and 9 s (bands at 145 k-points) on 4 vCPUs (Intel Xeon).", "s-dftd3, D3 dispersion energies at several volumes (4 atoms): 1 s on 4 vCPUs (Intel Xeon).", "Together these used 16 vCPU-minutes."]}}